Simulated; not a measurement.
{"material": "amorphous La₅₀Zr₅₀ oxynitride with 30% N", "nominal_atomic_percent": {"La": 19.83, "N": 18.1, "O": 42.24, "Zr": 19.83}, "how_its_cells_were_made": "The learned potential PET-MAD-S 1.6 cooled 6 melts of about 100 atoms (starting temperature 4100 to 4400 K) at 90 to 98 K/ps, with its pressure corrected to DFT's, to 45% of their starting temperature, and then to 300 K in a few ps. VASP, in r²SCAN+rVV10 without spin, then relaxed each glass's atoms and volume at 0 K. Springs kept the hot anions from pairing. So fast a quench leaves more disorder than a real glass has, and the composition may really crystallise or unmix.", "cell": "Number 3 of 6. One cell's values scatter about the glass's.", "atoms_in_the_cell": {"La": 20, "N": 18, "O": 41, "Zr": 19}, "structure": {"method": "A learned potential's quench, last relaxed in r²SCAN+rVV10 by our DFT code.", "cubic_cell_side_angstrom": 11.58, "positions_angstrom": {"La": [[0.11, 6.26, 7.15], [11.05, 11.16, 7.73], [3.97, 6.14, 5.43], [10.47, 5.13, 3.48], [8.84, 7.84, 1.51], [1.51, 8.85, 4.89], [10.66, 0.59, 3.99], [2.49, 11.43, 10.67], [8.17, 2.26, 9.35], [6.55, 0.04, 1.23], [2.03, 3.01, 8.97], [7.56, 5.42, 5.77], [6.14, 8.55, 10.93], [1.58, 3.18, 5.33], [2.17, 6.15, 2.13], [9.14, 8.73, 5.0], [7.63, 0.38, 6.06], [8.53, 5.93, 9.39], [5.15, 3.19, 11.08], [3.66, 9.11, 1.39]], "N": [[11.55, 0.86, 1.29], [3.47, 10.85, 5.21], [0.89, 2.99, 11.11], [1.91, 7.07, 8.6], [2.42, 2.06, 3.4], [9.82, 5.66, 0.96], [4.12, 5.06, 3.05], [6.26, 2.83, 1.81], [4.27, 8.37, 6.48], [6.71, 9.68, 5.71], [5.47, 2.32, 4.54], [0.94, 10.78, 3.75], [6.25, 1.4, 7.76], [10.89, 9.07, 0.12], [1.39, 6.3, 11.39], [3.22, 2.26, 6.87], [6.53, 1.21, 10.73], [9.69, 3.16, 11.19]], "O": [[7.97, 10.08, 0.34], [10.88, 6.02, 9.67], [3.84, 1.56, 9.85], [7.23, 4.32, 10.55], [3.62, 4.59, 9.81], [0.82, 0.83, 9.36], [10.08, 9.65, 2.9], [4.68, 10.74, 2.85], [10.91, 2.87, 4.71], [5.41, 4.71, 6.62], [4.63, 7.78, 9.27], [0.66, 4.32, 1.97], [9.72, 0.14, 9.92], [2.26, 10.94, 1.41], [0.86, 0.87, 6.22], [6.11, 6.66, 4.38], [1.33, 8.37, 2.33], [4.15, 6.84, 0.58], [6.56, 10.0, 8.86], [3.65, 10.83, 8.5], [9.48, 1.47, 7.39], [9.71, 10.87, 5.74], [9.93, 5.26, 5.8], [8.76, 3.79, 2.82], [8.05, 0.66, 3.52], [8.08, 3.01, 5.48], [1.58, 5.76, 5.08], [2.19, 9.04, 10.39], [7.56, 7.17, 7.39], [1.58, 9.89, 7.18], [8.3, 7.96, 10.48], [3.8, 7.99, 3.6], [3.42, 2.6, 1.02], [7.07, 5.95, 1.27], [6.07, 8.47, 1.84], [10.67, 8.97, 8.98], [8.69, 4.19, 7.91], [0.27, 3.8, 7.34], [11.16, 8.06, 5.77], [8.96, 6.9, 3.63], [4.85, 10.52, 11.3]], "Zr": [[1.44, 2.49, 1.5], [5.17, 2.71, 6.54], [4.41, 3.06, 2.85], [2.77, 0.07, 3.38], [5.47, 0.24, 9.31], [4.92, 9.49, 4.64], [0.43, 7.88, 10.28], [7.37, 2.5, 3.57], [0.22, 10.03, 1.83], [9.42, 9.76, 10.47], [9.97, 3.26, 6.56], [3.17, 6.42, 10.26], [3.02, 8.77, 8.22], [5.6, 6.55, 2.43], [8.29, 4.25, 0.85], [2.67, 0.17, 6.82], [6.18, 8.64, 7.4], [10.97, 1.52, 11.02], [11.33, 4.81, 11.4]]}}, "density": {"method": "The volume that VASP's r²SCAN+rVV10 gave after the learned potential's quench.", "known_error": "It was 4% from the measured density (root mean square) in 45 oxide glasses and dense films.", "g_per_cm3": 5.8}, "thermal_conductivity": {"method": "Calculated by the harmonic theory of Allen and Feldman, in r²SCAN+rVV10 without spin, by our plane-wave PAW DFT code. That relaxed the cell's atoms again at its volume, to 0.003 eV/Å, and found its force constants by perturbation theory, at 500 eV and Γ. They were interpolated to 4×4×4 wavevectors, with the long-ranged forces of the Born charges. A mode's diffusivity sums its couplings to the others by the heat flux, and we gave that sum's delta function a Gaussian's standard deviation of 0.96 meV, which is four spacings of the lower half of the modes. The modes have Bose–Einstein statistics, and the structure is frozen at every temperature. Anharmonicity, the long free paths of sound waves, any electrons' heat and a film's interfaces are left out.", "known_error": "It usually reads low, and it failed its check on films. For about 55 bulk oxide glasses at room temperature, it gave a median 0.8 of the measured value, and 0.65 to 1.1 for eight in ten. About a quarter of those were measured as diffusivities, which we multiplied by our own heat capacities. For 19 oxide and nitride films the median was 0.8 too, but that range was 0.5 to 1.6, and it predicted the changes between one laboratory's films no better than assuming none. In–Zn and In–Ga–Zn oxides read 0.45 to 0.75, and no oxide of Hf or Zr could be checked. Other temperatures are nearly unchecked, and the cold values can be much lower still, as Si₃N₄'s was at 100 K.", "at_300_k_w_per_m_k": 0.729, "along_x_y_and_z_at_300_k_w_per_m_k": [0.773, 0.715, 0.699], "by_temperature_w_per_m_k": {"100 K": 0.393, "150 K": 0.528, "200 K": 0.622, "250 K": 0.686, "300 K": 0.729, "400 K": 0.781, "500 K": 0.809, "600 K": 0.826}}, "dielectric_response": {"method": "Perturbation theory in r²SCAN+rVV10 by our DFT code, on a shifted 2×2×2 mesh, with the ions' part from the harmonic modes at Γ. One soft mode can dominate that part in a cell.", "known_error": "These weren't themselves checked against measurements. In 356 oxide cells both constants were a median 2% above those of a method in VASP, whose static constant erred by about 25% against measured oxides. That one was 1.6 to 1.8 times too high for five of nine films with much La or Zr, and only 0.4 to 0.6 of the four highest measured constants, those of Nb₂O₅, SrTa₂O₆, LaLuO₃ and a bismuth borate.", "electronic_dielectric_constant": 5.16, "static_dielectric_constant": 24.1, "mean_born_charges_e": {"La": 4.21, "N": -3.29, "O": -2.71, "Zr": 4.54}}, "run_times": ["r²SCAN+rVV10 relaxation, perturbation theory with a field and Allen–Feldman sums in our DFT code (98 atoms): 694 s on 16 vCPUs (AMD EPYC)."]}